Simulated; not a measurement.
{"formula": "NaCuZrS3", "space_group": "Cmcm", "property": "point defect", "of": {"defect": "Cu vacancy"}, "method": {"name": "r²SCAN supercell at one k-point, searched from several starting structures in PBEsol, corrected for its size, and set against HSE06's band edges", "program": "VASP 6.6.1, with our DFT code for the band edges and the permittivity, and pydefect 0.10.1 for the correction"}, "notes": ["Charges from +1 to −1 were calculated, in a supercell of 60 atoms whose images lie 9.8 Å apart. There, at one mean-value k-point, away from Γ, VASP relaxed seven defect structures with PBEsol, and then, with r²SCAN, the best at each charge that the defect held. A relaxation stops, often at its first step in the second functional, once it is predicted to gain under 4 meV more in the first or 8 meV in the second, and that gain is counted. One that runs out of steps may have up to 50 meV left. The size correction (after Kumagai and Oba) uses a static permittivity of 10 to 69 by axis.", "The remaining notes are on the crystal's structure and ground state.", "r²SCAN puts Cu's and Ag's filled d levels too high, so such a compound's gap is typically 0.6 to 1.1 eV too narrow, and can close."], "values": {"host_band_gap_eV": 1.4, "stable_charges": [0, -1], "transition_levels": [{"charges": "0/-1", "above_valence_band_eV": 0.01, "below_conduction_band_eV": 1.4, "kind": "shallow acceptor"}], "formation_energy_with_fermi_level_at_valence_band_top_eV": {"+1": 1.17, "0": 1.05, "-1": 1.06}, "formation_energy_with_fermi_level_in_mid_gap_eV": 0.35, "growth_for_these_energies": {"favours_the_defect": "most", "chemical_potentials_from_elements_at_0_K_eV": {"Cu": -0.48}, "in_equilibrium_with": ["solid ZrS₃ from the Materials Project", "solid Na₂ZrS₃ from the Materials Project"]}, "opposite_growth": {"chemical_potentials_from_elements_at_0_K_eV": {"Cu": 0.0}, "in_equilibrium_with": ["elemental Cu"], "adds_to_formation_energy_eV": 0.48}}, "structure": {"cell": {"a": 3.704, "b": 12.969, "c": 9.782}, "sites": [["Na", "4c", 0, 0.2501, 0.25], ["Cu", "4c", 0, 0.5302, 0.25], ["Zr", "4a", 0, 0, 0], ["S", "4c", 0, 0.9229, 0.25], ["S", "8f", 0, 0.3693, 0.5604]], "relaxed_in": "r²SCAN", "starting_structure": "a calculated one from the Materials Project"}, "ground_state": {"method": "r²SCAN", "program": "our DFT code", "energy_above_hull_meV_per_atom": 0, "magnetic_order": "none"}, "notes_on_the_results": {"notes": ["Aligned by the mean electrostatic potential, HSE06's valence-band top lies 0.52 eV below r²SCAN's, and its conduction-band bottom 0.09 eV above r²SCAN's, whose gap is 0.79 eV with the supercell's settings. Unless it is said below, a deep level stays put while those edges move, so its depth changes by that edge's shift.", "The level (0/−1) is shallow: no deeper state of its hole was found by a search that began in PBEsol, and a hydrogen-like model with a calculated band mass of 0.61 free-electron masses binds it by under 0.01 eV. No positive state was found to be stable in the gap (though the crossing (+1/−1) lies only 0.06 eV inside the valence band).", "At a charge of −1, its 4 nearest S (at first 2.27 to 2.32 Å away) move by under 0.05 Å on average.", "At a charge of +1 it or the atoms near it can rearrange, but the best such structure that was found misses being stable by 0.13 eV where it comes nearest: its 4 nearest S (at first 2.27 to 2.32 Å away) move by up to 0.2 Å outwards and 0.8 Å inwards, and two S have formed a bond of 2.11 Å.", "With the Fermi level less than 0.35 eV below the conduction-band bottom its energy is below zero, so it would form until it had pushed the Fermi level back."], "on_the_method": {"known_error": "This sort of defect wasn't checked systematically, but donors' levels deeper than 0.1 eV were 0.4 eV from measured ones on average, and anion vacancies' 0.6 eV; formation energies were 0.5 eV off for Schottky and Frenkel pairs, nearly all in halides, and a like calculation of neutral oxygen vacancies was 0.8 eV off."}}, "run_times": {"this_property": ["Our DFT code, r²SCAN single point (12 atoms, 48 k-points): 5 s on 4 vCPUs (AMD EPYC).", "Our DFT code, HSE06 single point with band energies (12 atoms, 96 k-points, bands at 1 k-point): 95 s on 16 vCPUs (AMD EPYC).", "Our DFT code, r²SCAN single point with band energies (12 atoms, 96 k-points, bands at 4 k-points): 12 s on 4 vCPUs (AMD EPYC).", "Our DFT code, r²SCAN DFPT Γ-point phonons, permittivity and Born charges with their ground state (12 atoms, 120 k-points, 675-point k-mesh for the density and further k-points of its own for the field's response): 2.2 min on 16 vCPUs (AMD EPYC).", "pydefect, finite-size charge corrections, 6 runs: 3 s each on 4 vCPUs (AMD EPYC), summing to 18 s.", "Its runs, timed or not, include those on the perfect crystal, and any on an element, but not those behind its hull of competing phases."]}}